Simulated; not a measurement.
{"formula": "BaMg4Ag2", "space_group": "P4_2/mnm", "property": "plasma frequency and Fermi velocity", "method": {"name": "r²SCAN", "program": "The DFT code and BoltzTraP2 26.3.1", "known_error": "In our tests on 28 metals, its plasma frequencies missed the measured ones by 13% in the median and were mostly too high, most of all in the magnets Fe and FeSn, at 1.7 and 2.6 times the measured."}, "notes": ["BoltzTraP2 interpolated the bands from 2720 irreducible k-points. The sums over the Fermi surface are at 300 K, without spin–orbit coupling. The plasma frequency is Drude's, unscreened. All electrons are taken to have one mean free path λ, which isn't calculated. Correlations that make electrons heavier are left out."], "values": {"plasma_frequency_eV": 4.5, "rms_fermi_velocity_1e5_m_per_s": 6.17, "resistivity_times_mean_free_path_1e-16_ohm_m2": 16.5, "lowest_plasma_frequency_eV": 4.21, "highest_plasma_frequency_eV": 5.05, "resistivity_times_mean_free_path_along_best_axis_1e-16_ohm_m2": 13.6, "resistivity_times_mean_free_path_along_worst_axis_1e-16_ohm_m2": 18.4}, "structure": {"cell": {"a": 8.608, "c": 4.705}, "sites": [["Ba", "2a", 0, 0, 0], ["Mg", "8i", 0.156, 0.5884, 0], ["Ag", "4f", 0.2759, 0.2759, 0]], "relaxed_in": "r²SCAN", "starting_structure": "a calculated one from the Alexandria database"}, "ground_state": {"method": "r²SCAN", "program": "dft", "energy_above_hull_meV_per_atom": 0, "magnetic_order": "none"}, "notes_on_the_results": {"notes": ["The plasma frequency is 4.21 eV in the ab plane and 5.05 along c, with a root mean square of 4.50. On their own k-mesh, these sums have 0.51 states per eV and atom at the Fermi level.", "The resistivity times λ is 18.4 × 10⁻¹⁶ Ω m² in the ab plane and 13.6 along c, with a harmonic mean of 16.5."]}, "run_times": {"this_property": ["r²SCAN single point with band energies, 13 runs (14 atoms, 160 k-points): from 11 s (bands at 36 k-points) to 54 s (bands at 1,008 k-points) on 16 vCPUs, summing to 6.3 min.", "BoltzTraP2, band interpolation and Boltzmann transport, 6 runs (14 atoms, 8 bands): from 4 s (36 irreducible k-points) to 85 s (2,720 irreducible k-points) on 4 vCPUs (AMD EPYC), summing to 2.0 min.", "Together these used 1.8 vCPU-hours."]}}